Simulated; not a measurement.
{"formula": "Mg3ZnO4", "space_group": "Pm-3m", "property": "electric field gradients and quadrupole couplings", "method": {"name": "r²SCAN", "program": "dft", "known_error": "In our tests on 74 crystals, 83 quadrupole couplings of various elements lay typically 10% from the measured ones, and within 25% four times in five, though small ones can be far off."}, "notes": ["The gradients are for atoms at rest. Vzz is the tensor's principal value of largest size. A coupling is the size of eQVzz/h, for the isotope's tabulated quadrupole moment Q (Stone, IAEA, INDC(NDS)-0833, 2021). A site's number counts its element's sites in the structure's order.", "The remaining notes are on the crystal's structure and ground state.", "The gap in r²SCAN is typically 20 to 30% too narrow, by our tests."], "structure": {"cell": {"a": 4.223}, "sites": [["Mg", "3c", 0, 0.5, 0.5], ["Zn", "1a", 0, 0, 0], ["O", "1b", 0.5, 0.5, 0.5], ["O", "3d", 0.5, 0, 0]], "relaxed_in": "r²SCAN", "starting_structure": "a calculated one from the Materials Project"}, "values": {"sites": {"Mg": {"Vzz_1e21_V_per_m2": -0.079, "asymmetry": 0.0, "Vzz_axis": "along ⟨100⟩ (towards a neighbouring O)", "isotope": "25Mg", "quadrupole_coupling_size_MHz": 0.382, "highest_NQR_line_MHz": 0.114}, "Zn": {"Vzz_1e21_V_per_m2": 0.0}, "O1": {"Vzz_1e21_V_per_m2": 0.0}, "O2": {"Vzz_1e21_V_per_m2": 3.52, "asymmetry": 0.0, "isotope": "17O", "quadrupole_coupling_size_MHz": 2.18, "highest_NQR_line_MHz": 0.653}}}, "ground_state": {"method": "r²SCAN", "program": "dft", "energy_above_hull_meV_per_atom": 22, "magnetic_order": "none"}, "notes_on_the_results": {"notes": ["Among the atoms of Mg, Vzz lies along 3 different directions."]}, "run_times": {"this_property": ["r²SCAN single point with electric field gradients (8 atoms, 500 k-points): 4 s on 4 vCPUs (AMD EPYC)."]}}